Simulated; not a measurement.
{"series": "dissociative adsorption, as the face changes (reaction: H₂S(g) → SH* + H*; crystal: GaP; cover of the other sites: none)", "what_changes": "the face", "about": "These values are gathered from the members' own records, and the series may have further members that aren't given here. A pair of members is compared in the methods that have both. The methods disagree on it if two put it in opposite orders, each by more than any stated margin, and it's otherwise too close to tell if one is within that margin. Signs are counted likewise. A percentage is null where the mean size is within the margin. Agreement between methods doesn't show that they're right.", "quantities": [{"quantity": "the barrier from the lowest earlier minimum on the surface to the saddle, in eV", "methods_and_checks": ["Plane-wave PAW DFT on slabs in VASP 6.6.1, with no zero-point terms. A learned potential proposed the structures, r²SCAN+rVV10 converged them, and any other method is a single point on those. This sort of step missed our check against measurements. Against 3 measured activation energies of hydrides' and HCl's sticking on Si(001) and Ge(001), with zero-point terms added and the lowest of our mechanisms for each, r²SCAN+rVV10 was off by 0.33 eV on average (98% of their mean size), and too low in each. On the same structures the error was 0.26 eV (77%) in HSE06-D3(BJ), 0.21 eV (62%) in rev-vdW-DF2, 0.19 eV (57%) in RPBE. An apparent activation energy of sticking is only a rough measure of the saddle's energy from the gas. These checks, and any counts of repeated searches, are from calculations in our DFT code, another code. On our DFT code's structures for 81 cases, VASP's barriers and energies differed from that code's by a mean 0.016 eV in r²SCAN+rVV10 (1.4% of their mean size), by 0.009 eV or less in HSE06-D3(BJ) and RPBE (under 1%), and by 0.031 eV in rev-vdW-DF2 (3%). In the 38 quickest of 64 cases that were repeated whole, r²SCAN+rVV10's values differed by a median 0.013 eV (1%). But three of those searches ended with another path or site, and had values up to fourfold, or 1.5 eV, apart. RPBE has no dispersion term, so can put a state that dispersion binds, as it does a large adsorbed molecule, far too high. The methods' agreement is therefore also counted without it."], "members": [{"member": "(001)-2×4 with mixed dimers, at the two atoms of one dimer (bare Ga and bare P)", "r²SCAN+rVV10": 0.27, "HSE06-D3(BJ)": 0.33, "rev-vdW-DF2": 0.29, "RPBE": 0.33}, {"member": "(110), at two bonded surface atoms (bare Ga and bare P)", "r²SCAN+rVV10": 0.87, "HSE06-D3(BJ)": 0.94, "rev-vdW-DF2": 0.85, "RPBE": 0.81}], "agreement": {"margin": 0.03, "all methods but RPBE": {"on_each_member's_sign": {"agree": 2, "disagree": 0}, "on_each_pair's_order": {"agree": 1, "disagree": 0}}, "all methods": {"on_each_member's_sign": {"agree": 2, "disagree": 0}, "on_each_pair's_order": {"agree": 1, "disagree": 0}}, "HSE06-D3(BJ) against r²SCAN+rVV10": {"on_each_member's_sign": {"agree": 2, "disagree": 0}, "on_each_pair's_order": {"agree": 1, "disagree": 0}, "mean_difference": 0.065, "mean_absolute_difference_as_percent_of_the_mean_size": 11.4, "mean_absolute_difference_in_changes_between_members_as_percent_of_their_mean_size": 1.7}, "rev-vdW-DF2 against r²SCAN+rVV10": {"on_each_member's_sign": {"agree": 2, "disagree": 0}, "on_each_pair's_order": {"agree": 1, "disagree": 0}, "mean_difference": 0.0, "mean_absolute_difference_as_percent_of_the_mean_size": 3.5, "mean_absolute_difference_in_changes_between_members_as_percent_of_their_mean_size": 6.7}, "RPBE against r²SCAN+rVV10": {"on_each_member's_sign": {"agree": 2, "disagree": 0}, "on_each_pair's_order": {"agree": 1, "disagree": 0}, "mean_difference": 0.0, "mean_absolute_difference_as_percent_of_the_mean_size": 10.5, "mean_absolute_difference_in_changes_between_members_as_percent_of_their_mean_size": 20.0}}}, {"quantity": "the largest rise on the whole way from the reactants to the products, any desorption included, in eV", "methods_and_checks": ["Plane-wave PAW DFT on slabs in VASP 6.6.1, with no zero-point terms. A learned potential proposed the structures, r²SCAN+rVV10 converged them, and any other method is a single point on those. This sort of step missed our check against measurements. Against 3 measured activation energies of hydrides' and HCl's sticking on Si(001) and Ge(001), with zero-point terms added and the lowest of our mechanisms for each, r²SCAN+rVV10 was off by 0.33 eV on average (98% of their mean size), and too low in each. On the same structures the error was 0.26 eV (77%) in HSE06-D3(BJ), 0.21 eV (62%) in rev-vdW-DF2, 0.19 eV (57%) in RPBE. An apparent activation energy of sticking is only a rough measure of the saddle's energy from the gas. These checks, and any counts of repeated searches, are from calculations in our DFT code, another code. On our DFT code's structures for 81 cases, VASP's barriers and energies differed from that code's by a mean 0.016 eV in r²SCAN+rVV10 (1.4% of their mean size), by 0.009 eV or less in HSE06-D3(BJ) and RPBE (under 1%), and by 0.031 eV in rev-vdW-DF2 (3%). In the 38 quickest of 64 cases that were repeated whole, r²SCAN+rVV10's values differed by a median 0.013 eV (1%). But three of those searches ended with another path or site, and had values up to fourfold, or 1.5 eV, apart. RPBE has no dispersion term, so can put a state that dispersion binds, as it does a large adsorbed molecule, far too high. The methods' agreement is therefore also counted without it."], "members": [{"member": "(001)-2×4 with mixed dimers, at the two atoms of one dimer (bare Ga and bare P)", "r²SCAN+rVV10": 0.27, "HSE06-D3(BJ)": 0.33, "rev-vdW-DF2": 0.29, "RPBE": 0.33}, {"member": "(110), at two bonded surface atoms (bare Ga and bare P)", "r²SCAN+rVV10": 0.87, "HSE06-D3(BJ)": 0.94, "rev-vdW-DF2": 0.85, "RPBE": 0.81}], "agreement": {"margin": 0.03, "all methods but RPBE": {"on_each_member's_sign": {"agree": 2, "disagree": 0}, "on_each_pair's_order": {"agree": 1, "disagree": 0}}, "all methods": {"on_each_member's_sign": {"agree": 2, "disagree": 0}, "on_each_pair's_order": {"agree": 1, "disagree": 0}}, "HSE06-D3(BJ) against r²SCAN+rVV10": {"on_each_member's_sign": {"agree": 2, "disagree": 0}, "on_each_pair's_order": {"agree": 1, "disagree": 0}, "mean_difference": 0.065, "mean_absolute_difference_as_percent_of_the_mean_size": 11.4, "mean_absolute_difference_in_changes_between_members_as_percent_of_their_mean_size": 1.7}, "rev-vdW-DF2 against r²SCAN+rVV10": {"on_each_member's_sign": {"agree": 2, "disagree": 0}, "on_each_pair's_order": {"agree": 1, "disagree": 0}, "mean_difference": 0.0, "mean_absolute_difference_as_percent_of_the_mean_size": 3.5, "mean_absolute_difference_in_changes_between_members_as_percent_of_their_mean_size": 6.7}, "RPBE against r²SCAN+rVV10": {"on_each_member's_sign": {"agree": 2, "disagree": 0}, "on_each_pair's_order": {"agree": 1, "disagree": 0}, "mean_difference": 0.0, "mean_absolute_difference_as_percent_of_the_mean_size": 10.5, "mean_absolute_difference_in_changes_between_members_as_percent_of_their_mean_size": 20.0}}}, {"quantity": "the saddle's energy from the gas, in eV", "methods_and_checks": ["Plane-wave PAW DFT on slabs in VASP 6.6.1, with no zero-point terms. A learned potential proposed the structures, r²SCAN+rVV10 converged them, and any other method is a single point on those. This sort of step missed our check against measurements. Against 3 measured activation energies of hydrides' and HCl's sticking on Si(001) and Ge(001), with zero-point terms added and the lowest of our mechanisms for each, r²SCAN+rVV10 was off by 0.33 eV on average (98% of their mean size), and too low in each. On the same structures the error was 0.26 eV (77%) in HSE06-D3(BJ), 0.21 eV (62%) in rev-vdW-DF2, 0.19 eV (57%) in RPBE. An apparent activation energy of sticking is only a rough measure of the saddle's energy from the gas. These checks, and any counts of repeated searches, are from calculations in our DFT code, another code. On our DFT code's structures for 81 cases, VASP's barriers and energies differed from that code's by a mean 0.016 eV in r²SCAN+rVV10 (1.4% of their mean size), by 0.009 eV or less in HSE06-D3(BJ) and RPBE (under 1%), and by 0.031 eV in rev-vdW-DF2 (3%). In the 38 quickest of 64 cases that were repeated whole, r²SCAN+rVV10's values differed by a median 0.013 eV (1%). But three of those searches ended with another path or site, and had values up to fourfold, or 1.5 eV, apart. RPBE has no dispersion term, so can put a state that dispersion binds, as it does a large adsorbed molecule, far too high. The methods' agreement is therefore also counted without it."], "members": [{"member": "(001)-2×4 with mixed dimers, at the two atoms of one dimer (bare Ga and bare P)", "r²SCAN+rVV10": -0.31, "HSE06-D3(BJ)": -0.29, "rev-vdW-DF2": -0.21, "RPBE": 0.14}, {"member": "(110), at two bonded surface atoms (bare Ga and bare P)", "r²SCAN+rVV10": -0.09, "HSE06-D3(BJ)": -0.11, "rev-vdW-DF2": -0.03, "RPBE": 0.49}], "agreement": {"margin": 0.03, "all methods but RPBE": {"on_each_member's_sign": {"agree": 1, "disagree": 0, "too_close_to_tell": 1}, "on_each_pair's_order": {"agree": 1, "disagree": 0}}, "all methods": {"on_each_member's_sign": {"agree": 0, "disagree": 2}, "on_each_pair's_order": {"agree": 1, "disagree": 0}}, "HSE06-D3(BJ) against r²SCAN+rVV10": {"on_each_member's_sign": {"agree": 2, "disagree": 0}, "on_each_pair's_order": {"agree": 1, "disagree": 0}, "mean_difference": 0.0, "mean_absolute_difference_as_percent_of_the_mean_size": 10.0, "mean_absolute_difference_in_changes_between_members_as_percent_of_their_mean_size": 18.2}, "rev-vdW-DF2 against r²SCAN+rVV10": {"on_each_member's_sign": {"agree": 1, "disagree": 0, "too_close_to_tell": 1}, "on_each_pair's_order": {"agree": 1, "disagree": 0}, "mean_difference": 0.08, "mean_absolute_difference_as_percent_of_the_mean_size": 40.0, "mean_absolute_difference_in_changes_between_members_as_percent_of_their_mean_size": 18.2}, "RPBE against r²SCAN+rVV10": {"on_each_member's_sign": {"agree": 0, "disagree": 2}, "on_each_pair's_order": {"agree": 1, "disagree": 0}, "mean_difference": 0.515, "mean_absolute_difference_as_percent_of_the_mean_size": 257.5, "mean_absolute_difference_in_changes_between_members_as_percent_of_their_mean_size": 59.1}}}, {"quantity": "the adsorption energy, in eV", "methods_and_checks": ["Plane-wave PAW DFT on slabs in VASP 6.6.1, with no zero-point terms. A learned potential proposed the structures, r²SCAN+rVV10 converged them, and any other method is a single point on those. This sort of step missed our check against measurements. Against 3 measured activation energies of hydrides' and HCl's sticking on Si(001) and Ge(001), with zero-point terms added and the lowest of our mechanisms for each, r²SCAN+rVV10 was off by 0.33 eV on average (98% of their mean size), and too low in each. On the same structures the error was 0.26 eV (77%) in HSE06-D3(BJ), 0.21 eV (62%) in rev-vdW-DF2, 0.19 eV (57%) in RPBE. An apparent activation energy of sticking is only a rough measure of the saddle's energy from the gas. These checks, and any counts of repeated searches, are from calculations in our DFT code, another code. On our DFT code's structures for 81 cases, VASP's barriers and energies differed from that code's by a mean 0.016 eV in r²SCAN+rVV10 (1.4% of their mean size), by 0.009 eV or less in HSE06-D3(BJ) and RPBE (under 1%), and by 0.031 eV in rev-vdW-DF2 (3%). In the 38 quickest of 64 cases that were repeated whole, r²SCAN+rVV10's values differed by a median 0.013 eV (1%). But three of those searches ended with another path or site, and had values up to fourfold, or 1.5 eV, apart. RPBE has no dispersion term, so can put a state that dispersion binds, as it does a large adsorbed molecule, far too high. The methods' agreement is therefore also counted without it."], "members": [{"member": "(001)-2×4 with mixed dimers, at the two atoms of one dimer (bare Ga and bare P)", "r²SCAN+rVV10": -0.58, "HSE06-D3(BJ)": -0.61, "rev-vdW-DF2": -0.5, "RPBE": -0.19}, {"member": "(110), at two bonded surface atoms (bare Ga and bare P)", "r²SCAN+rVV10": -0.96, "HSE06-D3(BJ)": -1.05, "rev-vdW-DF2": -0.88, "RPBE": -0.33}], "agreement": {"margin": 0.03, "all methods but RPBE": {"on_each_member's_sign": {"agree": 2, "disagree": 0}, "on_each_pair's_order": {"agree": 1, "disagree": 0}}, "all methods": {"on_each_member's_sign": {"agree": 2, "disagree": 0}, "on_each_pair's_order": {"agree": 1, "disagree": 0}}, "HSE06-D3(BJ) against r²SCAN+rVV10": {"on_each_member's_sign": {"agree": 2, "disagree": 0}, "on_each_pair's_order": {"agree": 1, "disagree": 0}, "mean_difference": -0.06, "mean_absolute_difference_as_percent_of_the_mean_size": 7.8, "mean_absolute_difference_in_changes_between_members_as_percent_of_their_mean_size": 15.8}, "rev-vdW-DF2 against r²SCAN+rVV10": {"on_each_member's_sign": {"agree": 2, "disagree": 0}, "on_each_pair's_order": {"agree": 1, "disagree": 0}, "mean_difference": 0.08, "mean_absolute_difference_as_percent_of_the_mean_size": 10.4, "mean_absolute_difference_in_changes_between_members_as_percent_of_their_mean_size": 0.0}, "RPBE against r²SCAN+rVV10": {"on_each_member's_sign": {"agree": 2, "disagree": 0}, "on_each_pair's_order": {"agree": 1, "disagree": 0}, "mean_difference": 0.51, "mean_absolute_difference_as_percent_of_the_mean_size": 66.2, "mean_absolute_difference_in_changes_between_members_as_percent_of_their_mean_size": 63.2}}}, {"quantity": "the reaction energy, in eV", "methods_and_checks": ["Plane-wave PAW DFT on slabs in VASP 6.6.1, with no zero-point terms. A learned potential proposed the structures, r²SCAN+rVV10 converged them, and any other method is a single point on those. This sort of step missed our check against measurements. Against 3 measured activation energies of hydrides' and HCl's sticking on Si(001) and Ge(001), with zero-point terms added and the lowest of our mechanisms for each, r²SCAN+rVV10 was off by 0.33 eV on average (98% of their mean size), and too low in each. On the same structures the error was 0.26 eV (77%) in HSE06-D3(BJ), 0.21 eV (62%) in rev-vdW-DF2, 0.19 eV (57%) in RPBE. An apparent activation energy of sticking is only a rough measure of the saddle's energy from the gas. These checks, and any counts of repeated searches, are from calculations in our DFT code, another code. On our DFT code's structures for 81 cases, VASP's barriers and energies differed from that code's by a mean 0.016 eV in r²SCAN+rVV10 (1.4% of their mean size), by 0.009 eV or less in HSE06-D3(BJ) and RPBE (under 1%), and by 0.031 eV in rev-vdW-DF2 (3%). In the 38 quickest of 64 cases that were repeated whole, r²SCAN+rVV10's values differed by a median 0.013 eV (1%). But three of those searches ended with another path or site, and had values up to fourfold, or 1.5 eV, apart. RPBE has no dispersion term, so can put a state that dispersion binds, as it does a large adsorbed molecule, far too high. The methods' agreement is therefore also counted without it."], "members": [{"member": "(001)-2×4 with mixed dimers, at the two atoms of one dimer (bare Ga and bare P)", "r²SCAN+rVV10": -1.3, "HSE06-D3(BJ)": -1.35, "rev-vdW-DF2": -1.13, "RPBE": -0.82}, {"member": "(110), at two bonded surface atoms (bare Ga and bare P)", "r²SCAN+rVV10": -1.25, "HSE06-D3(BJ)": -1.34, "rev-vdW-DF2": -1.13, "RPBE": -0.61}], "agreement": {"margin": 0.03, "all methods but RPBE": {"on_each_member's_sign": {"agree": 2, "disagree": 0}, "on_each_pair's_order": {"agree": 0, "disagree": 0, "too_close_to_tell": 1}}, "all methods": {"on_each_member's_sign": {"agree": 2, "disagree": 0}, "on_each_pair's_order": {"agree": 0, "disagree": 0, "too_close_to_tell": 1}}, "HSE06-D3(BJ) against r²SCAN+rVV10": {"on_each_member's_sign": {"agree": 2, "disagree": 0}, "on_each_pair's_order": {"agree": 0, "disagree": 0, "too_close_to_tell": 1}, "mean_difference": -0.07, "mean_absolute_difference_as_percent_of_the_mean_size": 5.5, "mean_absolute_difference_in_changes_between_members_as_percent_of_their_mean_size": 80.0}, "rev-vdW-DF2 against r²SCAN+rVV10": {"on_each_member's_sign": {"agree": 2, "disagree": 0}, "on_each_pair's_order": {"agree": 0, "disagree": 0, "too_close_to_tell": 1}, "mean_difference": 0.145, "mean_absolute_difference_as_percent_of_the_mean_size": 11.4, "mean_absolute_difference_in_changes_between_members_as_percent_of_their_mean_size": 100.0}, "RPBE against r²SCAN+rVV10": {"on_each_member's_sign": {"agree": 2, "disagree": 0}, "on_each_pair's_order": {"agree": 1, "disagree": 0}, "mean_difference": 0.56, "mean_absolute_difference_as_percent_of_the_mean_size": 43.9, "mean_absolute_difference_in_changes_between_members_as_percent_of_their_mean_size": 320.0}}}]}